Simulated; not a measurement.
{"formula": "MgTiZn2", "space_group": "P4/mmm", "property": "plasma frequency and Fermi velocity", "method": {"name": "r²SCAN", "program": "The DFT code and BoltzTraP2 26.3.1", "known_error": "In our tests on 28 metals, its plasma frequencies missed the measured ones by 13% in the median and were mostly too high, most of all in the magnets Fe and FeSn, at 1.7 and 2.6 times the measured."}, "notes": ["BoltzTraP2 interpolated the bands from 288 irreducible k-points. The sums over the Fermi surface are at 300 K, without spin–orbit coupling. The plasma frequency is Drude's, unscreened. All electrons are taken to have one mean free path λ, which isn't calculated. Correlations that make electrons heavier are left out.", "These are the figures of the magnetic order that is given, and can change much with that order.", "The remaining notes are on the crystal's structure and ground state.", "r²SCAN can give a metal moments that are too large, or that the real one lacks, and can choose the wrong order."], "caution": "The crystal's structure or ground state is in some doubt; see the notes after the results.", "structure": {"cell": {"a": 2.957, "c": 7.391}, "sites": [["Mg", "1a", 0, 0, 0], ["Ti", "1b", 0, 0, 0.5], ["Zn", "2h", 0.5, 0.5, 0.2549]], "relaxed_in": "r²SCAN", "starting_structure": "a calculated one from the Alexandria database"}, "values": {"plasma_frequency_eV": 4.78, "rms_fermi_velocity_1e5_m_per_s": 6.39, "resistivity_times_mean_free_path_1e-16_ohm_m2": 14.8, "lowest_plasma_frequency_eV": 4.25, "highest_plasma_frequency_eV": 5.02, "resistivity_times_mean_free_path_along_best_axis_1e-16_ohm_m2": 13.6, "resistivity_times_mean_free_path_along_worst_axis_1e-16_ohm_m2": 18.3, "spin_polarisation_of_current_percent": -37}, "ground_state": {"method": "r²SCAN", "program": "dft", "energy_above_hull_meV_per_atom": 47, "magnetic_order": "ferromagnetic", "kind_of_order_is_decided_in_this_method": false}, "notes_on_the_results": {"notes": ["The plasma frequency is 5.02 eV in the ab plane and 4.25 along c, with a root mean square of 4.78.", "The resistivity times λ is 13.6 × 10⁻¹⁶ Ω m² in the ab plane and 18.3 along c, with a harmonic mean of 14.8.", "The mean plasma frequency is 2.68 eV for the majority spin and 3.96 eV for the minority spin, which add in squares. In these sums the two spins have 0.18 and 0.17 states per eV and atom, with root-mean-square velocities of 4.95 and 7.64 × 10⁵ m/s. With one relaxation time, the current's spin polarisation is 37%, in favour of the minority spin.", "The remaining notes are on the crystal's structure and ground state.", "The magnetic order is undecided, since the lowest states are too close to rank with confidence."]}, "run_times": {"this_property": ["r²SCAN single point with band energies, 3 runs (4 atoms, 3,072 k-points, spin-polarised): from 12 s (bands at 320 k-points) to 14 s (bands at 288 k-points) on 16 vCPUs (AMD EPYC), summing to 39 s.", "BoltzTraP2, band interpolation and Boltzmann transport, 2 runs (4 atoms, 7 bands): 14 s (126 irreducible k-points) and 16 s (288 irreducible k-points) on 4 vCPUs (Intel Xeon).", "Together these used 12 vCPU-minutes."]}}